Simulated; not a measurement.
{"formula": "Sr2TeAt2", "space_group": "P-3m1", "property": "one free layer's structure and bands, and the energy to peel it off the crystal", "method": {"name": "r²SCAN+rVV10, with HSE06 for the gap that is marked so", "program": "dft", "known_error": "In our tests its exfoliation energies lay within the wide scatter of measurements for three crystals and 35% under the one measurement for a fourth, the gaps of 11 monolayers were on average a fifth narrower than tunnelling spectra give on a substrate (which itself narrows them), and the ionisation energies of three dichalcogenides were within 0.15 eV of the usual values on a substrate, so that with the narrow gaps their affinities came out 0.4 to 0.6 eV too large, while wide-gap BN's ionisation energy was 1.5 eV too small. Those tests were all without HSE06."}, "notes": ["The layer's other figures leave out spin–orbit coupling.", "The layer was relaxed with about 14 Å of vacuum between its images, keeping its symmetry, and wasn't tested for distortions or unstable vibrations. Its cell is converged to about 0.3% by its stress, with any steps made between relaxations in fixed cells.", "The space group and the ground state are the bulk crystal's, as are the sizes of the errors in the later notes, though their warnings about the method hold for the layer too.", "The remaining notes are on the crystal's structure and ground state.", "Nearly all the compounds of At from which the hull is built are copies of like elements' compounds, so a missing competing phase is likelier than usual.", "Spin–orbit coupling, left out unless a result names it, is strong in At. In our r²SCAN tests it raised four astatides' formation energies by 0.2 eV per At atom, lowered KAtF₄'s by as much, and narrowed the astatides' gaps by up to 0.9 eV.", "The gap in r²SCAN+rVV10 is typically 20 to 30% too narrow, by our tests.", "With spin–orbit coupling a gap in r²SCAN+rVV10 is usually too narrow, so it needn't be nearer the real one than the gap without."], "caution": "Some of these results are doubtful; see the notes after them.", "structure": {"free_layer": {"layer_group_in_its_standard_setting": "p-3m1", "cell": {"a": 4.753, "b": 4.753, "gamma": 120.0}, "columns": ["element", "x", "y", "height_Å"], "atoms": [["Sr", 0.3333, 0.6667, -1.915], ["Sr", 0.6667, 0.3333, 1.915], ["Te", 0.0, 0.0, 0.0], ["At", 0.6667, 0.3333, -3.86], ["At", 0.3333, 0.6667, 3.86]], "relaxed_in": "r²SCAN+rVV10"}, "bulk_crystal": {"cell": {"a": 4.753, "c": 11.136}, "sites": [["Sr", "2d", "1/3", "2/3", 0.172], ["Te", "1a", 0, 0, 0], ["At", "2d", "1/3", "2/3", 0.6534]], "relaxed_in": "r²SCAN+rVV10", "starting_structure": "a guess, made by putting other elements into another crystal's structure, with its cell estimated from like compounds, by learned potentials and a fit to DFT's volumes"}}, "values": {"exfoliation_energy_meV_per_Å2": 11.1, "exfoliation_energy_meV_per_atom": 44, "exfoliation_energy_from_a_better_stacking_meV_per_Å2": 11.3, "layer_band_gap_eV": 3.09, "layer_gap_is_direct": false, "layer_least_direct_gap_eV": 3.67, "layer_valence_top_at": "Γ", "layer_conduction_bottom_at": "M", "layer_band_gap_hse06_eV": 3.51, "layer_band_gap_with_spin_orbit_eV": 2.49, "layer_ionisation_energy_eV": 6.33, "layer_electron_affinity_eV": 3.24, "layer_magnetic_order": "none", "layer_thickness_between_outermost_nuclei_Å": 7.72, "layer_strain_when_freed_percent": 0.0, "layer_spacing_in_the_crystal_Å": 11.14, "shortest_contact_between_layers_Å": 4.38}, "ground_state": {"method": "r²SCAN+rVV10", "program": "dft", "energy_above_hull_meV_per_atom": 2, "magnetic_order": "none"}, "notes_on_the_results": {"notes": ["By an estimate from runs of rigid layers, the crystal would gain 0.2 meV/Å² by sliding its layers to another stacking.", "Where the edges lie is less sure than the gap, since other valleys may come close.", "In HSE06, by the DFT code, at the same positions and without spin–orbit coupling, the layer's gap is 3.51 eV, indirect by 0.60 eV. The crystal's gap in HSE06 is 3.27 eV.", "In the DFT code's r²SCAN+rVV10, the layer's gap is 2.49 eV with spin–orbit coupling and 3.09 eV without.", "The shortest contact between the crystal's layers is At–At, which may be partly a chemical bond, unlike those in the van der Waals crystals of our tests."]}, "run_times": {"this_property": ["r²SCAN+rVV10 single point, 6 runs (5 atoms): from 9 s (25 k-points, cell with vacuum) to 21 s (75 k-points) on 4 vCPUs, summing to 99 s.", "r²SCAN+rVV10 relaxation in a fixed cell (5 atoms, 25 k-points, cell with vacuum, 2 steps): 34 s on 4 vCPUs (Intel Xeon).", "r²SCAN+rVV10 single point with band energies, 6 runs (5 atoms, 25 k-points, cell with vacuum): from 30 s (bands at 31 k-points) to 46 s (bands at 55 k-points) on 4 vCPUs (Intel Xeon), summing to 3.7 min.", "HSE06 single point with band energies, 2 runs (5 atoms, bands at 2 k-points): 26 s (16 k-points, cell with vacuum) and 40 s (50 k-points) on 16 vCPUs (Intel Xeon).", "r²SCAN+rVV10+SOC single point with band energies, 2 runs (5 atoms, 16 k-points, cell with vacuum): 26 s (bands at 10 k-points) and 4.2 min (with a search for the band edges over many further k-points) on 16 vCPUs (Intel Xeon).", "Together these used 1.9 vCPU-hours."]}}